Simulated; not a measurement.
{"fragment": "CH2NH", "formula": "CH3N", "face": "RuAl(100)", "about": "Part of a network of reactions for the thermal atomic layer deposition of RuAl on itself. The slab was cut from the crystal at rev-vdW-DF2's lattice (a = 2.993 Å), and is 8.8 Å thick, with its lowest 57% of atoms held and Al outermost. In rev-vdW-DF2 it had the lowest surface energy of 8 endings of 5 low-index faces that aren't polar, each in its smallest cell, at chemical potentials midway between those of the film's equilibria with its two neighbouring solids. In rev-vdW-DF2's tests of this slab with Cl, CO and an adatom, a finer k-mesh than the energies' moved an energy of adsorption by up to 0.02 eV (0.9%), a wider cell (where the site was the same) by 0.02 eV (0.9%), and more held layers by 0.02 eV (1.2%), where the percentages are of those energies' mean size.", "method": "Plane-wave PAW DFT. rev-vdW-DF2 made the structures and vibrations, from starts that learned potentials proposed, and r²SCAN+rVV10, optB88-vdW and RPBE are single points on those structures. optB88-vdW is close kin to rev-vdW-DF2, so their agreement shows little, and RPBE has no dispersion, so it binds large fragments too weakly. A star marks what is adsorbed. Each fragment is alone in its cell on a clean face, where a film that grows is crowded and rough. Energies are electronic, with no zero-point energy unless they say so. The slab is Al48Ru36, with its lowest 48 atoms held, in a cell of 1.07 nm² by 25 Å, with a dipole correction. Its k-mesh is 2×2 shifted for structures and 3×3 for energies, which are extrapolated from a Gaussian smearing of 0.2 eV. Each energy had a search for lower electronic states. rev-vdW-DF2's also tested for a magnet, and the other methods have spin only where it found one. Free molecules and solids were relaxed in rev-vdW-DF2 too, in cells and meshes of their own, and each method has one cutoff for them and the slab. Atoms count as bonded within 1.22 times the sum of their covalent radii plus 0.1 Å, and hollows of different stacking aren't told apart. Wavenumbers are with the slab held still, so by the reduced mass the stretch of a bond to one of its atoms is too low, by up to about half where that atom is much the lighter.", "search": "The learned potential PET-MAD relaxed 40 starts, which were made by docking it at random sites. It then tried 16 changes to the lowest. Another learned potential relaxed 96 more starts. DFT relaxed 2 of the proposed structures.", "known_errors": ["Against 9 binding energies of H, O and small molecules on Ru, Rh and Ir, derived from measurements, the mean absolute error was 0.33 eV (29% of the mean size) in rev-vdW-DF2, 0.49 (43%) in r²SCAN+rVV10, 0.33 (29%) in optB88-vdW and 0.29 (25%) in RPBE. In rev-vdW-DF2, all of them were too strong. RPBE's error is mostly that of NH₃ and two alkanes, which it binds too weakly or not at all. In rev-vdW-DF2, 7 differences between them of over 0.2 eV (0.61 on average) were 25% off, and 100% had the right sign. So rev-vdW-DF2 missed our pass mark (0.2 eV and 25%, with differences under 50% off and 85% right in sign). Trends between faces are barely tested. No measured case had a halogen, a precursor or a large ligand, or was on Mo or a compound.", "A random 75 early fragments were searched again, about three times as hard and from another seed. In rev-vdW-DF2 that found a state over 0.1 eV lower (3% of a mean formation energy) in 6 of them, by at most 0.8 eV. The larger ones among them had had about 50 to 65 starts on PET-MAD, where later ones have 112."], "adsorption_energy_eV": {"reaction": "CH2NH(g) → CH2NH*", "rev-vdW-DF2": -1.74, "r²SCAN+rVV10": -1.69, "optB88-vdW": -1.82, "RPBE": -1.18, "range": "0.64 eV, 40% of their mean size (0.13 eV without RPBE)", "signs": "agree"}, "formation_energy_eV": {"reaction": "CH4(g) + NH3(g) → CH2NH* + 2 H2(g)", "rev-vdW-DF2": 0.66, "r²SCAN+rVV10": 0.99, "optB88-vdW": 0.53, "RPBE": 1.28, "range": "0.75 eV, 87% of their mean size (0.46 eV without RPBE)", "signs": "agree"}, "desorption": {"about": "Whole, by detailed balance with an ideal gas, assuming that every collision sticks with no barrier, on 15 sites a nm². It may react sooner. The adsorbate's atoms vibrate harmonically on a rigid slab, with imaginary modes and those under 50 cm⁻¹ raised to that, which understates the entropy of what is loosely bound.", "°C": [200, 300, 400], "rev-vdW-DF2_zero_point_change_on_adsorbing_eV": 0.04, "free_energy_of_adsorption_at_10_Pa_eV": {"rev-vdW-DF2": [-0.43, -0.16, 0.11], "r²SCAN+rVV10": [-0.38, -0.11, 0.16], "optB88-vdW": [-0.5, -0.23, 0.03], "RPBE": [0.14, 0.41, 0.67]}, "log10_rate_constant_per_s": {"rev-vdW-DF2": [-0.4, 2.7, 4.9], "r²SCAN+rVV10": [0.2, 3.2, 5.3], "optB88-vdW": [-1.2, 2.1, 4.4], "RPBE": [5.6, 7.7, 9.1], "range": [6.8, 5.6, 4.7], "range_without_RPBE": [1.4, 1.1, 0.9]}}, "in_rev-vdW-DF2": {"bonded": "C to 1 Al; N to 2 Al", "bonds_to_the_slab_Å": {"C1–Al(s)": [2.1], "N4–Al(s)": [1.97, 2.12]}, "own_bonds_Å": {"C1–H2": 1.11, "C1–H3": 1.11, "C1–N4": 1.52, "N4–H5": 1.03}, "bader_charge_e": -1.6, "bader_charges_e": {"C1": -0.35, "H2": -0.02, "H3": -0.05, "N4": -1.5, "H5": 0.32}, "work_function_eV": {"clean": 3.36, "with_it": 3.42}, "largest_move_of_a_slab_atom_Å": 0.31, "wavenumbers_cm-1": "152 236 306 404 490 571 764 858 1046 1128 1218 1399 2829 2913 3295", "poses_and_their_eV_above_it_on_the_structures_mesh": [["C to 1 Al; N to 2 Al", 0.0], ["C to 1 Al; N to 1 Al", 0.13]], "structure_Å": "C1 0.00 0.00 1.96; H2 -0.66 0.37 2.77; H3 1.02 -0.05 2.40; N4 -0.46 -1.40 1.57; H5 -0.77 -1.91 2.41; Al(s) -0.08 1.20 0.24; Al(s) -1.72 -1.17 0.07; Al(s) 0.58 -2.58 0.17"}, "run_times": ["a search for a fragment's poses with the learned potential PET-MAD (89 atoms): 139 s on 16 vCPUs (Intel Xeon).", "relaxations with a learned potential, and not DFT (89 atoms): 5 s on one shared H100.", "rev-vdW-DF2 relaxation of a slab, 3 runs (84 to 89 atoms): 28 to 80 s each on 16 vCPUs (AMD EPYC).", "rev-vdW-DF2 single point on a slab, with a search for lower electronic states, 3 runs (84 to 89 atoms): 19 to 364 s each on 16 vCPUs (AMD EPYC).", "r²SCAN+rVV10 single point on a slab, with a search for lower electronic states, 2 runs (84 to 89 atoms): 89 to 181 s each on 16 vCPUs (AMD EPYC).", "optB88-vdW single point on a slab, with a search for lower electronic states, 2 runs (84 to 89 atoms): 42 to 69 s each on 16 vCPUs (AMD EPYC).", "RPBE single point on a slab, with a search for lower electronic states, 2 runs (84 to 89 atoms): 21 to 38 s each on 16 vCPUs (AMD EPYC).", "rev-vdW-DF2 force constants of an adsorbate by finite differences in the DFT code (89 atoms): 555 s on 16 vCPUs (AMD EPYC)."]}